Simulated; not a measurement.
{"formula": "Na3Ca2MoO6", "space_group": "C2/m", "property": "relaxed structure and formation energy", "method": {"name": "r²SCAN+U (U = 2.7 eV on Mo)", "program": "dft", "known_error": "On oxides and halides with a U in our tests, it missed measured formation enthalpies by 0.03 eV per atom and volumes by 1% on average. Its competing phases and elements may have used any of our builds. Put on one zero, their energies agreed within 0.13 meV per atom in nine of ten, but about one magnetic run in fifty ended in another state."}, "notes": ["A learned potential took the relaxation's first steps, and DFT finished it. No distortion of lower symmetry was looked for, except any that an order of spins or orbitals brings, so the crystal may be unstable against one.", "The hull is built from a list of measured and predicted phases of these elements, in the same method. Most of those were relaxed by a learned potential and then loosely by DFT, which in a few left the potential's cell as it was.", "The energies of the metals with a U, and of O₂, F₂ and Cl₂, each have a shift that is fitted to measured formation enthalpies.", "A label such as Na1 counts that element's sites, in the structure's order.", "The formation energy is relative to bcc Na, fcc Ca, Mo's fitted energy and O₂'s fitted energy.", "Our list of phases has no other structure of this formula, so none was compared.", "Its gap is called direct or indirect in the zone of the magnetic cell, which is twice as large as the crystal's primitive cell and folds its bands.", "The gap in r²SCAN+U may be too narrow, but a U on Mo or W can also open a gap in a crystal that is really a metal.", "r²SCAN+U can choose the wrong magnetic order, or give one to a crystal that really has none.", "A U can give moments to a compound with one d electron that really has none, as it does the metal SrVO₃, and VO₂, whose ions really pair."], "caution": "Some of these results are doubtful; see the notes after them.", "structure": {"cell": {"a": 5.689, "b": 9.881, "c": 5.72, "beta": 109.45}, "sites": [["Na", "2a", 0, 0, 0], ["Na", "4g", 0, 0.3333, 0], ["Ca", "4h", 0, 0.1698, 0.5], ["Mo", "2d", 0, 0.5, 0.5], ["O", "4i", 0.2864, 0, 0.7], ["O", "8j", 0.2216, 0.3519, 0.7167]], "relaxed_in": "r²SCAN+U (U = 2.7 eV on Mo)", "before_relaxation": {"source": "a calculated one from the Alexandria database", "space_group": "C2/m", "cell": {"a": 5.759, "b": 10.01, "c": 5.818, "beta": 109.36}, "sites": [["Na", "2a", 0, 0, 0], ["Na", "4g", 0, 0.3343, 0], ["Ca", "4h", 0, 0.1697, 0.5], ["Mo", "2d", 0, 0.5, 0.5], ["O", "4i", 0.2838, 0, 0.7001], ["O", "8j", 0.2214, 0.3515, 0.7155]]}}, "values": {"formation_energy_eV_per_atom": -2.439, "energy_above_hull_meV_per_atom": 2, "band_gap_eV": 1.6, "gap_is_direct": false, "least_direct_gap_eV": 1.63, "density_g_per_cm3": 3.74, "volume_Å3_per_atom": 12.63, "magnetic_order": "antiferromagnetic", "kind_of_order_is_decided_in_this_method": true, "net_moment_μB_per_formula_unit": 0.0, "dimensions_of_bonding": 3, "is_polar": false, "nearest_neighbours_Å": {"Mo–O": 1.93, "Ca–O": 2.31, "Na–O": 2.36}, "neighbours": {"Na1": "6 O (4 at 2.36 and 2 at 2.73 Å) [NaO₆ octahedron, uneven bonds, angles 77 to 103°]", "Na2": "6 O (2 at 2.37, 2 at 2.40 and 2 at 2.60 Å) [NaO₆ octahedron, angles 73 to 100°]", "Ca": "6 O (2 at 2.31, 2 at 2.32 and 2 at 2.35 Å) [CaO₆ octahedron, angles 73 to 99°]", "Mo": "6 O (2 at 1.93 and 4 at 2.06 Å) [MoO₆ octahedron]", "O1": "1 Mo at 1.93 Å, 2 Ca at 2.35 Å and 3 Na (2 at 2.40 and 1 at 2.73 Å)", "O2": "1 Mo at 2.06 Å, 2 Ca at 2.31 and 2.32 Å and 3 Na (1 at 2.36, 1 at 2.37 and 1 at 2.60 Å)"}, "shortest_distances_of_other_pairs_Å": {"Ca–Ca": 3.26, "Ca–Mo": 3.26, "Na–Ca": 3.28, "Na–Na": 3.29, "Na–Mo": 3.29}, "lowest_mixture_of_other_formulas": [{"formula": "Na4MoO5", "space_group": "P-1", "share_of_atoms": 0.556, "formation_energy_eV_per_atom": -2.021}, {"formula": "CaO", "space_group": "Fm-3m", "share_of_atoms": 0.333, "formation_energy_eV_per_atom": -3.293, "structure_is_from": "the Materials Project"}, {"formula": "NaMoO2", "space_group": "R-3m", "share_of_atoms": 0.111, "formation_energy_eV_per_atom": -1.982, "structure_is_from": "the Materials Project"}], "energy_above_that_mixture_meV_per_atom": 2}, "notes_on_the_results": {"notes": ["Through its 6 O, each Na shares edges with 6 Na, 4 Ca and 2 Mo, and corners with 4 Ca and 2 Mo. Through its 6 O, Ca shares edges with 6 Na, 3 Ca and 3 Mo, and corners with 6 Na. Through its 6 O, Mo shares edges with 6 Na and 6 Ca, and corners with 6 Na.", "The relaxed crystal is itself among the listed phases, one from Alexandria.", "Occupations of the d shells' natural orbitals, out of 1 for each spin, with U = 2.7 eV on Mo: Mo, majority 0.98, 0.41, 0.38, 0.34 × 2 and minority 0.38, 0.37, 0.30, 0.29, 0.23.", "The electrons with a U may settle in several states, and this is the lowest that a search found in this cell."]}, "run_times": {"relaxation_and_ground_state": ["The learned potential PET-MAD, first guess at the structure, which DFT may not use (12 atoms): 9 s on 4 vCPUs (AMD EPYC).", "r²SCAN+U single point, 9 runs: from 7 s (12 atoms, 4×4×4 k-mesh, light settings) to 22 s (24 atoms, 32 k-points, spin-polarised, light settings) on 4 vCPUs (AMD EPYC), summing to 2.3 min.", "r²SCAN+U single point, 4 runs (spin-polarised): from 12 s (24 atoms, 32 k-points, light settings) to 26 s (24 atoms, 147 k-points) on 16 vCPUs (AMD EPYC), summing to 67 s.", "r²SCAN+U search for the lowest filling of the orbitals, 2 runs (spin-polarised, light settings): 30 s (24 atoms, 12 k-points) and 96 s (12 atoms, 3×3×3 k-mesh) on 4 vCPUs (AMD EPYC).", "r²SCAN+U relaxation (12 atoms, 4×4×4 k-mesh, spin-polarised, 7 steps): 15 s on 16 vCPUs (AMD EPYC).", "r²SCAN+U single point with band energies, 3 runs (24 atoms, 147 k-points, spin-polarised): from 20 s (bands at 17 k-points) to 39 s (bands at 110 k-points) on 16 vCPUs (AMD EPYC), summing to 88 s.", "Together these used 64 vCPU-minutes."]}}